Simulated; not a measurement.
{"formula": "HfNb5C6", "space_group": "C2/m", "property": "relaxed structure and formation energy", "method": {"name": "r²SCAN", "program": "dft", "known_error": "On alloys and other crystals with few anions or none in our tests, it missed measured formation enthalpies by 0.05 eV per atom and volumes by 1.5% on average. Its competing phases and elements may have used one too. Put on one zero, their energies agreed within 0.13 meV per atom in nine of ten, but about one magnetic run in fifty ended in another state."}, "notes": ["A learned potential took the relaxation's first steps, and DFT finished it. No distortion of lower symmetry was looked for, except any that an order of spins or orbitals brings, so the crystal may be unstable against one.", "The values with spin–orbit coupling rest on a further run, with no atom moved. All the others leave it out.", "The hull is built from a list of measured and predicted phases of these elements, in the same method. Most of those were relaxed by a learned potential and then loosely by DFT, which in a few left the potential's cell as it was.", "In our tests the cohesive energies of 22 transition metals missed by 0.4 eV per atom on average, and a compound carries its elements' errors in proportion.", "The states at the Fermi level are averaged over about 0.1 eV.", "A label such as Nb1 counts that element's sites, in the structure's order.", "The formation energy is relative to hcp Hf, bcc Nb and graphite.", "Our list of phases has no other structure of this formula, so none was compared."], "values": {"formation_energy_eV_per_atom": -0.718, "energy_above_hull_meV_per_atom": 3, "cohesive_energy_eV_per_atom": 7.74, "band_gap_eV": 0.0, "states_at_fermi_level_per_eV_per_atom": 0.33, "unenhanced_sommerfeld_coefficient_mJ_per_K2_per_mol_of_atoms": 0.79, "density_g_per_cm3": 8.66, "volume_Å3_per_atom": 11.43, "magnetic_order": "none", "formation_energy_with_spin_orbit_eV_per_atom": -0.718, "band_gap_with_spin_orbit_eV": 0.0, "states_at_fermi_level_with_spin_orbit_per_eV_per_atom": 0.33, "dimensions_of_bonding": 3, "is_polar": false, "nearest_neighbours_Å": {"Nb–C": 2.24, "Hf–C": 2.26}, "neighbours": {"Hf": "6 C (2 at 2.26 and 4 at 2.27 Å) and 12 Nb (4 at 3.18 and 8 at 3.19 Å) [HfC₆ octahedron]", "Nb1": "6 C (2 at 2.24 and 4 at 2.25 Å), 10 Nb (4 at 3.18 and 6 at 3.19 Å) and 2 Hf at 3.19 Å [NbC₆ octahedron]", "Nb2": "6 C (2 at 2.25 and 4 at 2.26 Å), 9 Nb (2 at 3.18 and 7 at 3.19 Å) and 3 Hf at 3.19 Å [NbC₆ octahedron]", "Nb3": "6 C (2 at 2.24, 2 at 2.25 and 2 at 2.26 Å), 10 Nb (3 at 3.18 and 7 at 3.19 Å) and 2 Hf at 3.18 Å [NbC₆ octahedron]", "C1": "5 Nb (1 at 2.24, 2 at 2.25 and 2 at 2.26 Å) and 1 Hf at 2.26 Å", "C2": "5 Nb (1 at 2.24, 2 at 2.25 and 2 at 2.26 Å) and 1 Hf at 2.27 Å"}, "lowest_mixture_of_other_formulas": [{"formula": "Nb6C5", "space_group": "C2/m", "share_of_atoms": 0.611, "formation_energy_eV_per_atom": -0.699, "structure_is_from": "the Materials Project"}, {"formula": "HfNbC2", "space_group": "R-3m", "share_of_atoms": 0.333, "formation_energy_eV_per_atom": -0.88, "structure_is_from": "the Materials Project"}, {"formula": "C", "share_of_atoms": 0.056}], "energy_above_that_mixture_meV_per_atom": 3}, "structure": {"cell": {"a": 5.517, "b": 9.556, "c": 5.519, "beta": 109.46}, "sites": [["Hf", "2a", 0, 0, 0], ["Nb", "2d", 0, 0.5, 0.5], ["Nb", "4g", 0, 0.3333, 0], ["Nb", "4h", 0, 0.1663, 0.5], ["C", "4i", 0.2522, 0, 0.7504], ["C", "8j", 0.2481, 0.3324, 0.7469]], "relaxed_in": "r²SCAN", "before_relaxation": {"source": "a calculated one from the Alexandria database", "space_group": "C2/m", "cell": {"a": 5.543, "b": 9.61, "c": 5.545, "beta": 109.61}, "sites": [["Hf", "2a", 0, 0, 0], ["Nb", "2d", 0, 0.5, 0.5], ["Nb", "4g", 0, 0.333, 0], ["Nb", "4h", 0, 0.1664, 0.5], ["C", "4i", 0.2517, 0, 0.7511], ["C", "8j", 0.2485, 0.3327, 0.7471]]}}, "notes_on_the_results": {"notes": ["No lower state came from starting with parallel spins."]}, "run_times": {"relaxation_and_ground_state": ["The learned potential PET-MAD, first guess at the structure, which DFT may not use (12 atoms): 9 s on 4 vCPUs (Intel Xeon).", "r²SCAN single point, 2 runs (12 atoms): 10 s (4×4×4 k-mesh, spin-polarised) and 12 s (252 k-points, light settings) on 4 vCPUs (AMD EPYC).", "r²SCAN single point, 3 runs (12 atoms): from 8 s (252 k-points, spin-polarised, light settings) to 16 s (9×9×9 k-mesh) on 16 vCPUs (AMD EPYC), summing to 34 s.", "r²SCAN relaxation, 2 runs (12 atoms): 14 s (256 k-points, 5 steps) and 24 s (9×9×9 k-mesh, 4 steps) on 16 vCPUs (AMD EPYC).", "r²SCAN single point with band energies (12 atoms, 288 k-points, bands at 476 k-points): 19 s on 16 vCPUs (AMD EPYC).", "r²SCAN single point with density of states (12 atoms, 135 k-points, 1,080-point k-mesh for the density of states): 12 s on 16 vCPUs (AMD EPYC).", "r²SCAN+SOC single point with density of states (12 atoms, 135 k-points, 1,080-point k-mesh for the density of states): 39 s on 16 vCPUs (AMD EPYC).", "Together these used 40 vCPU-minutes."]}}